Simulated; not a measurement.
{"formula": "SrIn2As2", "space_group": "P2/m", "property": "band gap", "method": {"name": "HSE06, without phonons or spin–orbit coupling, but for the values that name the coupling", "program": "dft", "known_error": "In our tests on 27 semiconductors to which it gave under 1 eV, HSE06 missed the measured gap by 0.2 eV on average."}, "notes": ["Coordinates of k are in the reciprocal axes of the conventional cell."], "caution": "The crystal's structure or ground state is in some doubt; see the notes after the results.", "values": {"band_gap_eV": 0.88, "gap_type": "direct", "valence_top_at": "zone-boundary point k = (0.5, 0, −0.5)", "conduction_bottom_at": "zone-boundary point k = (0.5, 0, −0.5)", "least_direct_gap_eV": 0.88, "band_gap_with_spin_orbit_eV": 0.87}, "structure": {"cell": {"a": 10.087, "b": 4.235, "c": 13.097, "beta": 95.66}, "sites": [["Sr", "1a", 0, 0, 0], ["Sr", "1g", 0.5, 0, 0.5], ["Sr", "2n", 0.1917, 0.5, 0.2815], ["In", "2m", 0.1173, 0, 0.5669], ["In", "2m", 0.3911, 0, 0.0591], ["In", "2n", 0.1951, 0.5, 0.8311], ["In", "2n", 0.4115, 0.5, 0.7202], ["As", "2m", 0.0426, 0, 0.7618], ["As", "2m", 0.4226, 0, 0.2656], ["As", "2n", 0.224, 0.5, 0.0366], ["As", "2n", 0.2747, 0.5, 0.5293]], "relaxed_in": "r²SCAN+rVV10", "starting_structure": "a guess, made by putting other elements into another crystal's structure, and relaxing or resizing it with learned potentials"}, "ground_state": {"method": "r²SCAN+rVV10", "program": "dft", "energy_above_hull_meV_per_atom": 13, "band_gap_eV": 0.67, "magnetic_order": "none"}, "notes_on_the_results": {"notes": ["The gap with spin–orbit coupling is HSE06's, less the 0.01 eV that the coupling takes from the gap in r²SCAN on this structure.", "The remaining notes are on the crystal's structure and ground state.", "The crystal lies 13 meV per atom above another structure of this formula, one from the Materials Project in space group P6_3/mmc."]}, "run_times": {"this_property": ["HSE06 single point with band energies (20 atoms, 30 k-points, bands at 5 k-points): 62 s on 32 vCPUs (Intel Xeon).", "r²SCAN single point (20 atoms, 20 k-points): 12 s on 4 vCPUs (Intel Xeon).", "r²SCAN single point (20 atoms, 72 k-points): 14 s on 16 vCPUs (AMD EPYC).", "r²SCAN single point with band energies, 2 runs (20 atoms, 20 k-points): 14 s (bands at 28 k-points) and 22 s (bands at 56 k-points) on 16 vCPUs (AMD EPYC).", "r²SCAN+SOC single point with band energies (20 atoms, 20 k-points, with a search for the band edges over many further k-points): 27 s on 16 vCPUs (AMD EPYC).", "Together these used 54 vCPU-minutes.", "Of these, the runs added for a study of the band edges with spin–orbit coupling (methods run: r²SCAN, r²SCAN+SOC) used 21 vCPU-minutes.", "A calculation may also rest on runs that weren't added for it."]}}